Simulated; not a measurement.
{"formula": "BaRuIrGe2", "space_group": "I-4m2", "property": "plasma frequency and Fermi velocity", "method": {"name": "r²SCAN", "program": "The DFT code and BoltzTraP2 26.3.1", "known_error": "In our tests on 28 metals, its plasma frequencies missed the measured ones by 13% in the median and were mostly too high, most of all in the magnets Fe and FeSn, at 1.7 and 2.6 times the measured."}, "notes": ["BoltzTraP2 interpolated the bands from 180 irreducible k-points. The sums over the Fermi surface are at 300 K, without spin–orbit coupling. The plasma frequency is Drude's, unscreened. All electrons are taken to have one mean free path λ, which isn't calculated. Correlations that make electrons heavier are left out."], "values": {"plasma_frequency_eV": 3.49, "rms_fermi_velocity_1e5_m_per_s": 5.16, "resistivity_times_mean_free_path_1e-16_ohm_m2": 21.4, "lowest_plasma_frequency_eV": 2.95, "highest_plasma_frequency_eV": 4.38, "resistivity_times_mean_free_path_along_best_axis_1e-16_ohm_m2": 13.4, "resistivity_times_mean_free_path_along_worst_axis_1e-16_ohm_m2": 30.6}, "structure": {"cell": {"a": 4.291, "c": 11.427}, "sites": [["Ba", "2a", 0, 0, 0], ["Ru", "2c", 0, 0.5, 0.25], ["Ir", "2d", 0, 0.5, 0.75], ["Ge", "4e", 0, 0, 0.3512]], "relaxed_in": "r²SCAN", "starting_structure": "a calculated one from the Alexandria database"}, "ground_state": {"method": "r²SCAN", "program": "dft", "energy_above_hull_meV_per_atom": 0, "magnetic_order": "none"}, "notes_on_the_results": {"notes": ["The plasma frequency is 2.95 eV in the ab plane and 4.38 along c, with a root mean square of 3.49. On their own k-mesh, these sums have 0.37 states per eV and atom at the Fermi level.", "The resistivity times λ is 30.6 × 10⁻¹⁶ Ω m² in the ab plane and 13.4 along c, with a harmonic mean of 21.4."]}, "run_times": {"this_property": ["r²SCAN single point with band energies, 3 runs (5 atoms, 512 k-points): from 21 s (bands at 87 k-points) to 44 s (bands at 320 k-points) on 4 vCPUs (AMD EPYC), summing to 92 s.", "BoltzTraP2, band interpolation and Boltzmann transport, 2 runs (5 atoms, 4 bands): 5 s (87 irreducible k-points) and 5 s (180 irreducible k-points) on 4 vCPUs (AMD EPYC).", "Together these used 6.8 vCPU-minutes."]}}